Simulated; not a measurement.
{"formula": "La2Mg4NiCu", "space_group": "Amm2", "property": "phonon-limited electrical resistivity", "method": {"name": "Harmonic phonons and their coupling to the electrons by linear response in r²SCAN, without spin–orbit coupling, and then the Boltzmann equation, whose result our own script scales to the converged plasma energy", "program": "dft", "known_error": "In our tests it gave 0.35 to 1.6 times the measured resistivities of 37 compounds, and typically 0.85 times."}, "notes": ["The mesh of phonons stands for a supercell 13 Å wide. The electrons' smearing of 0.4 eV, with which the phonons were calculated, can hide a weak charge-density wave. For the sums over the Fermi surface, the phonons and their coupling were interpolated onto a much denser mesh.", "The resistivity that is given without an axis is the inverse of the conductivity's mean over directions, the mean free path is a mean too, and the plasma energy a root mean square.", "In our tests on 20 superconductors, λ in r²SCAN was typically 1.5 times the value inferred from experiment."], "caution": "Some of these results are doubtful; see the notes after them.", "values": {"resistivity_300K_microohm_cm": 44, "resistivity_by_axis_300K_microohm_cm": {"a": 49, "b": 30, "c": 71}, "resistivity_rise_300K_percent_per_K": 0.35, "resistivity_77K_microohm_cm": 8.4, "resistivity_of_8nm_wire_along_best_of_three_axes_300K_microohm_cm": 44, "current_weighted_mean_free_path_300K_nm": 5.9, "drude_lifetime_300K_fs": 13, "electronic_thermal_conductivity_by_wiedemann_franz_300K_W_per_m_K": 17, "plasma_energy_eV": 3.0, "plasma_energy_by_axis_eV": {"a": 2.7, "b": 3.7, "c": 2.3}, "root_mean_square_fermi_speed_1e6_m_per_s": 0.4, "states_of_both_spins_at_fermi_level_per_eV_per_atom": 0.48, "electron_phonon_coupling_lambda": 0.33, "transport_electron_phonon_coupling": 0.34, "phonon_energy_below_which_half_of_the_transport_coupling_lies_meV": 10, "phonon_energy_below_which_half_of_the_resistivity_at_77K_lies_meV": 9.2}, "structure": {"cell": {"a": 8.126, "b": 4.45, "c": 10.114}, "sites": [["La", "2a", 0, 0, 0], ["La", "2b", 0.5, 0, 0.1042], ["Mg", "4c", 0.1909, 0, 0.7071], ["Mg", "4c", 0.3005, 0, 0.3933], ["Ni", "2a", 0, 0, 0.265], ["Cu", "2b", 0.5, 0, 0.8185]], "relaxed_in": "r²SCAN", "starting_structure": "a calculated one from the Open Quantum Materials Database"}, "ground_state": {"method": "r²SCAN", "program": "dft", "energy_above_hull_meV_per_atom": 0, "magnetic_order": "none"}, "notes_on_the_results": {"notes": ["In μΩ cm, the resistivity is 1207 times the transport coupling, λ_tr, over the square of the plasma energy in eV, times 0.97 for how fully 300 K excites the phonons, and times 0.95 for the rest: the current favours the states that scatter least, and the bands change within kT of the Fermi level. The rise with temperature and the value at 77 K are by Ziman's formula, which at 77 K lay 10 to 80% above the full Boltzmann equation in our tests.", "The wire is a square one along b, the best of three directions at right angles, whose walls scatter every electron diffusely. Wires in other directions may differ: in our two tests on cubic metals, they gave up to 7% more in NiAl, and about twice as much in ReO₃.", "The mean free path isn't scaled to the converged plasma energy, and its convergence with the mesh for the Fermi surface wasn't checked. With an eighth of the points on the mesh for the Fermi surface, the resistivity comes out within 1%, and the wire's differs by under 1%. The full mesh's density of states is within 3% of the converged one. The phonons' own mesh wasn't refined. At q = (0, 0.5, 0.5), q = (0.5, 0, 0) and q = (0.5, 0, 1) in the reciprocal axes of the cell that is given, where a distortion would double the primitive cell, the phonons are merely interpolated, so an instability there could be missed."]}, "run_times": {"this_property": ["r²SCAN single point, 2 runs (8 atoms): 14 s (75 k-points) and 61 s (480 k-points) on 4 vCPUs (Intel Xeon).", "r²SCAN relaxation (8 atoms, 240 k-points, 2 steps): 13 s on 16 vCPUs (Intel Xeon).", "r²SCAN DFPT electron–phonon coupling with its ground state, Boltzmann resistivity and Eliashberg equations (8 atoms, 324 k-points, 12-point q-mesh, 6,144-point fine k- and q-mesh): 60 min on 60 vCPUs (Intel Xeon).", "Together these used 60 vCPU-hours."]}}